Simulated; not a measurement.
{"series": "on Si(100)-(2×1), with one H on each dimer atom: a precursor of Si swaps Cl for the hydrogen of Si–H", "what_changes": "the rest of the precursor", "about": "These values are gathered from the members' own records, and the series may have further members that aren't given here. A pair of members is compared in the methods that have both. The methods disagree on it if two put it in opposite orders, each by more than any stated margin, and it's otherwise too close to tell if one is within that margin. Signs are counted likewise. A percentage is null where the mean size is within the margin. Agreement between methods doesn't show that they're right.", "quantities": [{"quantity": "the barrier from the lowest earlier minimum on the surface to the saddle, in eV", "methods_and_checks": ["Plane-wave PAW DFT on slabs in VASP 6.6.1, with no zero-point terms. A learned potential proposed the structures, r²SCAN+rVV10 converged them, and any other method is a single point on those. This sort of step hasn't been checked against measurements. Where 17 of our saddles' energies from the gas were set against experiments, mostly for small molecules on silicon and metals, r²SCAN+rVV10 was off by 0.38 eV on average (70% of their mean size), and too low in 16. On the same structures the error was 0.30 eV (55%) in rev-vdW-DF2, 0.28 eV (51%) in RPBE. These checks, and any counts of repeated searches, are from calculations in our DFT code, another code. On our DFT code's structures for 81 cases, VASP's barriers and energies differed from that code's by a mean 0.016 eV in r²SCAN+rVV10 (1.4% of their mean size), by 0.009 eV or less in HSE06-D3(BJ) and RPBE (under 1%), and by 0.031 eV in rev-vdW-DF2 (3%). In the 38 quickest of 64 cases that were repeated whole, r²SCAN+rVV10's values differed by a median 0.013 eV (1%). But three of those searches ended with another path or site, and had values up to fourfold, or 1.5 eV, apart. RPBE has no dispersion term, so can put a state that dispersion binds, as it does a large adsorbed molecule, far too high. The methods' agreement is therefore also counted without it. A value “on a cluster” is a hybrid's on the slab, corrected to the named method on a cluster that is cut from it, and so isn't independent of that hybrid's."], "members": [{"member": "SiCl₄", "r²SCAN+rVV10": 1.67, "CCSD(T) on a cluster": 1.83, "HSE06-D3(BJ)": 1.57, "rev-vdW-DF2": 1.49, "RPBE": 2.14, "ωB97M-V on a cluster": 1.75}, {"member": "SiHCl₃", "r²SCAN+rVV10": 1.59, "CCSD(T) on a cluster": 1.84, "HSE06-D3(BJ)": 1.59, "rev-vdW-DF2": 1.43, "RPBE": 1.78, "ωB97M-V on a cluster": 1.74}, {"member": "Si₂Cl₆", "r²SCAN+rVV10": 1.53, "HSE06-D3(BJ)": 1.52, "rev-vdW-DF2": 1.34, "RPBE": 1.51, "ωB97M-V on a cluster": 1.67}], "agreement": {"margin": 0.03, "all methods but CCSD(T) on a cluster and RPBE and ωB97M-V on a cluster": {"on_each_member's_sign": {"agree": 3, "disagree": 0}, "on_each_pair's_order": {"agree": 2, "disagree": 0, "too_close_to_tell": 1}}, "all methods": {"on_each_member's_sign": {"agree": 3, "disagree": 0}, "on_each_pair's_order": {"agree": 2, "disagree": 0, "too_close_to_tell": 1}}, "HSE06-D3(BJ) against r²SCAN+rVV10": {"on_each_member's_sign": {"agree": 3, "disagree": 0}, "on_each_pair's_order": {"agree": 2, "disagree": 0, "too_close_to_tell": 1}, "mean_difference": -0.0367, "mean_absolute_difference_as_percent_of_the_mean_size": 2.3, "mean_absolute_difference_in_changes_between_members_as_percent_of_their_mean_size": 71.4}, "rev-vdW-DF2 against r²SCAN+rVV10": {"on_each_member's_sign": {"agree": 3, "disagree": 0}, "on_each_pair's_order": {"agree": 3, "disagree": 0}, "mean_difference": -0.177, "mean_absolute_difference_as_percent_of_the_mean_size": 11.1, "mean_absolute_difference_in_changes_between_members_as_percent_of_their_mean_size": 21.4}, "RPBE against r²SCAN+rVV10": {"on_each_member's_sign": {"agree": 3, "disagree": 0}, "on_each_pair's_order": {"agree": 3, "disagree": 0}, "mean_difference": 0.213, "mean_absolute_difference_as_percent_of_the_mean_size": 14.2, "mean_absolute_difference_in_changes_between_members_as_percent_of_their_mean_size": 350.0}, "ωB97M-V on a cluster against r²SCAN+rVV10": {"on_each_member's_sign": {"agree": 3, "disagree": 0}, "on_each_pair's_order": {"agree": 2, "disagree": 0, "too_close_to_tell": 1}, "mean_difference": 0.123, "mean_absolute_difference_as_percent_of_the_mean_size": 7.7, "mean_absolute_difference_in_changes_between_members_as_percent_of_their_mean_size": 50.0}, "CCSD(T) on a cluster against r²SCAN+rVV10": {"on_each_member's_sign": {"agree": 2, "disagree": 0}, "on_each_pair's_order": {"agree": 0, "disagree": 0, "too_close_to_tell": 1}, "mean_difference": 0.205, "mean_absolute_difference_as_percent_of_the_mean_size": 12.6, "mean_absolute_difference_in_changes_between_members_as_percent_of_their_mean_size": 112.5}}}, {"quantity": "the largest rise on the whole way from the reactants to the products, any desorption included, in eV", "methods_and_checks": ["Plane-wave PAW DFT on slabs in VASP 6.6.1, with no zero-point terms. A learned potential proposed the structures, r²SCAN+rVV10 converged them, and any other method is a single point on those. This sort of step hasn't been checked against measurements. Where 17 of our saddles' energies from the gas were set against experiments, mostly for small molecules on silicon and metals, r²SCAN+rVV10 was off by 0.38 eV on average (70% of their mean size), and too low in 16. On the same structures the error was 0.30 eV (55%) in rev-vdW-DF2, 0.28 eV (51%) in RPBE. These checks, and any counts of repeated searches, are from calculations in our DFT code, another code. On our DFT code's structures for 81 cases, VASP's barriers and energies differed from that code's by a mean 0.016 eV in r²SCAN+rVV10 (1.4% of their mean size), by 0.009 eV or less in HSE06-D3(BJ) and RPBE (under 1%), and by 0.031 eV in rev-vdW-DF2 (3%). In the 38 quickest of 64 cases that were repeated whole, r²SCAN+rVV10's values differed by a median 0.013 eV (1%). But three of those searches ended with another path or site, and had values up to fourfold, or 1.5 eV, apart. RPBE has no dispersion term, so can put a state that dispersion binds, as it does a large adsorbed molecule, far too high. The methods' agreement is therefore also counted without it. A value “on a cluster” is a hybrid's on the slab, corrected to the named method on a cluster that is cut from it, and so isn't independent of that hybrid's."], "members": [{"member": "SiCl₄", "r²SCAN+rVV10": 1.67, "CCSD(T) on a cluster": 1.83, "HSE06-D3(BJ)": 1.57, "rev-vdW-DF2": 1.49, "RPBE": 2.39, "ωB97M-V on a cluster": 1.75}, {"member": "SiHCl₃", "r²SCAN+rVV10": 1.59, "CCSD(T) on a cluster": 1.84, "HSE06-D3(BJ)": 1.59, "rev-vdW-DF2": 1.43, "RPBE": 2.03, "ωB97M-V on a cluster": 1.74}, {"member": "Si₂Cl₆", "r²SCAN+rVV10": 1.53, "HSE06-D3(BJ)": 1.52, "rev-vdW-DF2": 1.34, "RPBE": 2.07, "ωB97M-V on a cluster": 1.67}], "agreement": {"margin": 0.03, "all methods but CCSD(T) on a cluster and RPBE and ωB97M-V on a cluster": {"on_each_member's_sign": {"agree": 3, "disagree": 0}, "on_each_pair's_order": {"agree": 2, "disagree": 0, "too_close_to_tell": 1}}, "all methods": {"on_each_member's_sign": {"agree": 3, "disagree": 0}, "on_each_pair's_order": {"agree": 1, "disagree": 1, "too_close_to_tell": 1}}, "HSE06-D3(BJ) against r²SCAN+rVV10": {"on_each_member's_sign": {"agree": 3, "disagree": 0}, "on_each_pair's_order": {"agree": 2, "disagree": 0, "too_close_to_tell": 1}, "mean_difference": -0.0367, "mean_absolute_difference_as_percent_of_the_mean_size": 2.3, "mean_absolute_difference_in_changes_between_members_as_percent_of_their_mean_size": 71.4}, "rev-vdW-DF2 against r²SCAN+rVV10": {"on_each_member's_sign": {"agree": 3, "disagree": 0}, "on_each_pair's_order": {"agree": 3, "disagree": 0}, "mean_difference": -0.177, "mean_absolute_difference_as_percent_of_the_mean_size": 11.1, "mean_absolute_difference_in_changes_between_members_as_percent_of_their_mean_size": 21.4}, "RPBE against r²SCAN+rVV10": {"on_each_member's_sign": {"agree": 3, "disagree": 0}, "on_each_pair's_order": {"agree": 2, "disagree": 1}, "mean_difference": 0.567, "mean_absolute_difference_as_percent_of_the_mean_size": 35.5, "mean_absolute_difference_in_changes_between_members_as_percent_of_their_mean_size": 200.0}, "ωB97M-V on a cluster against r²SCAN+rVV10": {"on_each_member's_sign": {"agree": 3, "disagree": 0}, "on_each_pair's_order": {"agree": 2, "disagree": 0, "too_close_to_tell": 1}, "mean_difference": 0.123, "mean_absolute_difference_as_percent_of_the_mean_size": 7.7, "mean_absolute_difference_in_changes_between_members_as_percent_of_their_mean_size": 50.0}, "CCSD(T) on a cluster against r²SCAN+rVV10": {"on_each_member's_sign": {"agree": 2, "disagree": 0}, "on_each_pair's_order": {"agree": 0, "disagree": 0, "too_close_to_tell": 1}, "mean_difference": 0.205, "mean_absolute_difference_as_percent_of_the_mean_size": 12.6, "mean_absolute_difference_in_changes_between_members_as_percent_of_their_mean_size": 112.5}}}, {"quantity": "the saddle's energy from the gas, in eV", "methods_and_checks": ["Plane-wave PAW DFT on slabs in VASP 6.6.1, with no zero-point terms. A learned potential proposed the structures, r²SCAN+rVV10 converged them, and any other method is a single point on those. This sort of step hasn't been checked against measurements. Where 17 of our saddles' energies from the gas were set against experiments, mostly for small molecules on silicon and metals, r²SCAN+rVV10 was off by 0.38 eV on average (70% of their mean size), and too low in 16. On the same structures the error was 0.30 eV (55%) in rev-vdW-DF2, 0.28 eV (51%) in RPBE. These checks, and any counts of repeated searches, are from calculations in our DFT code, another code. On our DFT code's structures for 81 cases, VASP's barriers and energies differed from that code's by a mean 0.016 eV in r²SCAN+rVV10 (1.4% of their mean size), by 0.009 eV or less in HSE06-D3(BJ) and RPBE (under 1%), and by 0.031 eV in rev-vdW-DF2 (3%). In the 38 quickest of 64 cases that were repeated whole, r²SCAN+rVV10's values differed by a median 0.013 eV (1%). But three of those searches ended with another path or site, and had values up to fourfold, or 1.5 eV, apart. RPBE has no dispersion term, so can put a state that dispersion binds, as it does a large adsorbed molecule, far too high. The methods' agreement is therefore also counted without it. A value “on a cluster” is a hybrid's on the slab, corrected to the named method on a cluster that is cut from it, and so isn't independent of that hybrid's."], "members": [{"member": "SiCl₄", "r²SCAN+rVV10": 1.36, "CCSD(T) on a cluster": 1.42, "HSE06-D3(BJ)": 1.12, "rev-vdW-DF2": 1.15, "RPBE": 2.39, "ωB97M-V on a cluster": 1.33}, {"member": "SiHCl₃", "r²SCAN+rVV10": 1.28, "CCSD(T) on a cluster": 1.42, "HSE06-D3(BJ)": 1.12, "rev-vdW-DF2": 1.09, "RPBE": 2.03, "ωB97M-V on a cluster": 1.31}, {"member": "Si₂Cl₆", "r²SCAN+rVV10": 1.03, "HSE06-D3(BJ)": 0.82, "rev-vdW-DF2": 0.82, "RPBE": 2.07, "ωB97M-V on a cluster": 1.0}], "agreement": {"margin": 0.03, "all methods but CCSD(T) on a cluster and RPBE and ωB97M-V on a cluster": {"on_each_member's_sign": {"agree": 3, "disagree": 0}, "on_each_pair's_order": {"agree": 2, "disagree": 0, "too_close_to_tell": 1}}, "all methods": {"on_each_member's_sign": {"agree": 3, "disagree": 0}, "on_each_pair's_order": {"agree": 1, "disagree": 1, "too_close_to_tell": 1}}, "HSE06-D3(BJ) against r²SCAN+rVV10": {"on_each_member's_sign": {"agree": 3, "disagree": 0}, "on_each_pair's_order": {"agree": 2, "disagree": 0, "too_close_to_tell": 1}, "mean_difference": -0.203, "mean_absolute_difference_as_percent_of_the_mean_size": 16.6, "mean_absolute_difference_in_changes_between_members_as_percent_of_their_mean_size": 24.2}, "rev-vdW-DF2 against r²SCAN+rVV10": {"on_each_member's_sign": {"agree": 3, "disagree": 0}, "on_each_pair's_order": {"agree": 3, "disagree": 0}, "mean_difference": -0.203, "mean_absolute_difference_as_percent_of_the_mean_size": 16.6, "mean_absolute_difference_in_changes_between_members_as_percent_of_their_mean_size": 6.1}, "RPBE against r²SCAN+rVV10": {"on_each_member's_sign": {"agree": 3, "disagree": 0}, "on_each_pair's_order": {"agree": 2, "disagree": 1}, "mean_difference": 0.94, "mean_absolute_difference_as_percent_of_the_mean_size": 76.8, "mean_absolute_difference_in_changes_between_members_as_percent_of_their_mean_size": 87.9}, "ωB97M-V on a cluster against r²SCAN+rVV10": {"on_each_member's_sign": {"agree": 3, "disagree": 0}, "on_each_pair's_order": {"agree": 2, "disagree": 0, "too_close_to_tell": 1}, "mean_difference": -0.01, "mean_absolute_difference_as_percent_of_the_mean_size": 2.5, "mean_absolute_difference_in_changes_between_members_as_percent_of_their_mean_size": 18.2}, "CCSD(T) on a cluster against r²SCAN+rVV10": {"on_each_member's_sign": {"agree": 2, "disagree": 0}, "on_each_pair's_order": {"agree": 0, "disagree": 0, "too_close_to_tell": 1}, "mean_difference": 0.1, "mean_absolute_difference_as_percent_of_the_mean_size": 7.6, "mean_absolute_difference_in_changes_between_members_as_percent_of_their_mean_size": 100.0}}}, {"quantity": "the adsorption energy, in eV", "methods_and_checks": ["Plane-wave PAW DFT on slabs in VASP 6.6.1, with no zero-point terms. A learned potential proposed the structures, r²SCAN+rVV10 converged them, and any other method is a single point on those. This sort of step hasn't been checked against measurements. Where 17 of our saddles' energies from the gas were set against experiments, mostly for small molecules on silicon and metals, r²SCAN+rVV10 was off by 0.38 eV on average (70% of their mean size), and too low in 16. On the same structures the error was 0.30 eV (55%) in rev-vdW-DF2, 0.28 eV (51%) in RPBE. These checks, and any counts of repeated searches, are from calculations in our DFT code, another code. On our DFT code's structures for 81 cases, VASP's barriers and energies differed from that code's by a mean 0.016 eV in r²SCAN+rVV10 (1.4% of their mean size), by 0.009 eV or less in HSE06-D3(BJ) and RPBE (under 1%), and by 0.031 eV in rev-vdW-DF2 (3%). In the 38 quickest of 64 cases that were repeated whole, r²SCAN+rVV10's values differed by a median 0.013 eV (1%). But three of those searches ended with another path or site, and had values up to fourfold, or 1.5 eV, apart. RPBE has no dispersion term, so can put a state that dispersion binds, as it does a large adsorbed molecule, far too high. The methods' agreement is therefore also counted without it. A value “on a cluster” is a hybrid's on the slab, corrected to the named method on a cluster that is cut from it, and so isn't independent of that hybrid's."], "members": [{"member": "SiCl₄", "r²SCAN+rVV10": -0.31, "CCSD(T) on a cluster": -0.41, "HSE06-D3(BJ)": -0.45, "rev-vdW-DF2": -0.34, "RPBE": 0.24, "ωB97M-V on a cluster": -0.42}, {"member": "SiHCl₃", "r²SCAN+rVV10": -0.31, "CCSD(T) on a cluster": -0.43, "HSE06-D3(BJ)": -0.47, "rev-vdW-DF2": -0.34, "RPBE": 0.25, "ωB97M-V on a cluster": -0.43}, {"member": "Si₂Cl₆", "r²SCAN+rVV10": -0.5, "HSE06-D3(BJ)": -0.7, "rev-vdW-DF2": -0.52, "RPBE": 0.56, "ωB97M-V on a cluster": -0.68}], "agreement": {"margin": 0.03, "all methods but CCSD(T) on a cluster and RPBE and ωB97M-V on a cluster": {"on_each_member's_sign": {"agree": 3, "disagree": 0}, "on_each_pair's_order": {"agree": 2, "disagree": 0, "too_close_to_tell": 1}}, "all methods": {"on_each_member's_sign": {"agree": 0, "disagree": 3}, "on_each_pair's_order": {"agree": 0, "disagree": 2, "too_close_to_tell": 1}}, "HSE06-D3(BJ) against r²SCAN+rVV10": {"on_each_member's_sign": {"agree": 3, "disagree": 0}, "on_each_pair's_order": {"agree": 2, "disagree": 0, "too_close_to_tell": 1}, "mean_difference": -0.167, "mean_absolute_difference_as_percent_of_the_mean_size": 44.6, "mean_absolute_difference_in_changes_between_members_as_percent_of_their_mean_size": 31.6}, "rev-vdW-DF2 against r²SCAN+rVV10": {"on_each_member's_sign": {"agree": 3, "disagree": 0}, "on_each_pair's_order": {"agree": 2, "disagree": 0, "too_close_to_tell": 1}, "mean_difference": -0.0267, "mean_absolute_difference_as_percent_of_the_mean_size": 7.1, "mean_absolute_difference_in_changes_between_members_as_percent_of_their_mean_size": 5.3}, "RPBE against r²SCAN+rVV10": {"on_each_member's_sign": {"agree": 0, "disagree": 3}, "on_each_pair's_order": {"agree": 0, "disagree": 2, "too_close_to_tell": 1}, "mean_difference": 0.723, "mean_absolute_difference_as_percent_of_the_mean_size": 193.7, "mean_absolute_difference_in_changes_between_members_as_percent_of_their_mean_size": 268.4}, "ωB97M-V on a cluster against r²SCAN+rVV10": {"on_each_member's_sign": {"agree": 3, "disagree": 0}, "on_each_pair's_order": {"agree": 2, "disagree": 0, "too_close_to_tell": 1}, "mean_difference": -0.137, "mean_absolute_difference_as_percent_of_the_mean_size": 36.6, "mean_absolute_difference_in_changes_between_members_as_percent_of_their_mean_size": 36.8}, "CCSD(T) on a cluster against r²SCAN+rVV10": {"on_each_member's_sign": {"agree": 2, "disagree": 0}, "on_each_pair's_order": {"agree": 0, "disagree": 0, "too_close_to_tell": 1}, "mean_difference": -0.11, "mean_absolute_difference_as_percent_of_the_mean_size": 35.5, "mean_absolute_difference_in_changes_between_members_as_percent_of_their_mean_size": null}}}, {"quantity": "the reaction energy, in eV", "methods_and_checks": ["Plane-wave PAW DFT on slabs in VASP 6.6.1, with no zero-point terms. A learned potential proposed the structures, r²SCAN+rVV10 converged them, and any other method is a single point on those. This sort of step hasn't been checked against measurements. Where 17 of our saddles' energies from the gas were set against experiments, mostly for small molecules on silicon and metals, r²SCAN+rVV10 was off by 0.38 eV on average (70% of their mean size), and too low in 16. On the same structures the error was 0.30 eV (55%) in rev-vdW-DF2, 0.28 eV (51%) in RPBE. These checks, and any counts of repeated searches, are from calculations in our DFT code, another code. On our DFT code's structures for 81 cases, VASP's barriers and energies differed from that code's by a mean 0.016 eV in r²SCAN+rVV10 (1.4% of their mean size), by 0.009 eV or less in HSE06-D3(BJ) and RPBE (under 1%), and by 0.031 eV in rev-vdW-DF2 (3%). In the 38 quickest of 64 cases that were repeated whole, r²SCAN+rVV10's values differed by a median 0.013 eV (1%). But three of those searches ended with another path or site, and had values up to fourfold, or 1.5 eV, apart. RPBE has no dispersion term, so can put a state that dispersion binds, as it does a large adsorbed molecule, far too high. The methods' agreement is therefore also counted without it. A value “on a cluster” is a hybrid's on the slab, corrected to the named method on a cluster that is cut from it, and so isn't independent of that hybrid's."], "members": [{"member": "SiCl₄", "r²SCAN+rVV10": -0.06, "CCSD(T) on a cluster": -0.1, "HSE06-D3(BJ)": -0.13, "rev-vdW-DF2": -0.12, "RPBE": -0.04, "ωB97M-V on a cluster": -0.11}, {"member": "SiHCl₃", "r²SCAN+rVV10": 0.03, "CCSD(T) on a cluster": -0.02, "HSE06-D3(BJ)": -0.04, "rev-vdW-DF2": -0.03, "RPBE": 0.06, "ωB97M-V on a cluster": -0.03}, {"member": "Si₂Cl₆", "r²SCAN+rVV10": 0.03, "HSE06-D3(BJ)": -0.03, "rev-vdW-DF2": -0.01, "RPBE": 0.03, "ωB97M-V on a cluster": -0.02}], "agreement": {"margin": 0.03, "all methods but CCSD(T) on a cluster and RPBE and ωB97M-V on a cluster": {"on_each_member's_sign": {"agree": 1, "disagree": 0, "too_close_to_tell": 2}, "on_each_pair's_order": {"agree": 2, "disagree": 0, "too_close_to_tell": 1}}, "all methods": {"on_each_member's_sign": {"agree": 1, "disagree": 1, "too_close_to_tell": 1}, "on_each_pair's_order": {"agree": 2, "disagree": 0, "too_close_to_tell": 1}}, "HSE06-D3(BJ) against r²SCAN+rVV10": {"on_each_member's_sign": {"agree": 1, "disagree": 0, "too_close_to_tell": 2}, "on_each_pair's_order": {"agree": 2, "disagree": 0, "too_close_to_tell": 1}, "mean_difference": -0.0667, "mean_absolute_difference_as_percent_of_the_mean_size": 166.7, "mean_absolute_difference_in_changes_between_members_as_percent_of_their_mean_size": 11.1}, "rev-vdW-DF2 against r²SCAN+rVV10": {"on_each_member's_sign": {"agree": 1, "disagree": 0, "too_close_to_tell": 2}, "on_each_pair's_order": {"agree": 2, "disagree": 0, "too_close_to_tell": 1}, "mean_difference": -0.0533, "mean_absolute_difference_as_percent_of_the_mean_size": 133.3, "mean_absolute_difference_in_changes_between_members_as_percent_of_their_mean_size": 22.2}, "RPBE against r²SCAN+rVV10": {"on_each_member's_sign": {"agree": 1, "disagree": 0, "too_close_to_tell": 2}, "on_each_pair's_order": {"agree": 2, "disagree": 0, "too_close_to_tell": 1}, "mean_difference": 0.0167, "mean_absolute_difference_as_percent_of_the_mean_size": 41.7, "mean_absolute_difference_in_changes_between_members_as_percent_of_their_mean_size": 33.3}, "ωB97M-V on a cluster against r²SCAN+rVV10": {"on_each_member's_sign": {"agree": 1, "disagree": 0, "too_close_to_tell": 2}, "on_each_pair's_order": {"agree": 2, "disagree": 0, "too_close_to_tell": 1}, "mean_difference": -0.0533, "mean_absolute_difference_as_percent_of_the_mean_size": 133.3, "mean_absolute_difference_in_changes_between_members_as_percent_of_their_mean_size": 11.1}, "CCSD(T) on a cluster against r²SCAN+rVV10": {"on_each_member's_sign": {"agree": 1, "disagree": 0, "too_close_to_tell": 1}, "on_each_pair's_order": {"agree": 1, "disagree": 0}, "mean_difference": -0.045, "mean_absolute_difference_as_percent_of_the_mean_size": 100.0, "mean_absolute_difference_in_changes_between_members_as_percent_of_their_mean_size": 11.1}}}]}